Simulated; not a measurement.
{"formula": "Ta2FePtSn2", "space_group": "I-42d", "property": "self-trapping of a carrier as a small polaron", "of": {"carrier": "hole"}, "method": {"name": "r²SCAN supercell at one k-point, searched from several distortions in PBEsol, with the carrier's self-interaction avoided by taking its energy from an orbital of the distorted, neutral cell and its forces from a run with a twentieth of it", "program": "VASP 6.6.1, with our DFT code for the permittivities", "known_error": "In 34 cases in oxides and halides, of which only three were free holes, it agreed with measurement on whether a carrier traps itself."}, "notes": ["The values leave out spin–orbit coupling.", "The remaining notes are on the crystal's structure and ground state.", "r²SCAN puts the magnetic metals Cr, Fe and Co too low in energy beside many of their compounds, so one that has been made can seem unstable, most of all where that element is among its competing phases.", "In an intermetallic compound, boride, carbide or silicide of a transition metal, the gap in r²SCAN can be too wide as well as too narrow."], "caution": "The crystal's structure or ground state is in some doubt; see the notes after the results.", "structure": {"cell": {"a": 6.107, "c": 12.094}, "sites": [["Ta", "8d", 0.2348, 0.25, 0.125], ["Fe", "4a", 0, 0, 0], ["Pt", "4b", 0, 0, 0.5], ["Sn", "8d", 0.7638, 0.25, 0.125]], "relaxed_in": "r²SCAN", "starting_structure": "a calculated one from the Open Quantum Materials Database"}, "values": {"trapping_energy_eV": 0.0}, "ground_state": {"method": "r²SCAN", "program": "our DFT code", "energy_above_hull_meV_per_atom": 9, "magnetic_order": "none"}, "notes_on_the_results": {"notes": ["The supercell has 60 atoms, and its images lie 11.4 Å apart. In that cell, at one mean-value k-point, away from Γ, VASP relaxed three starting distortions with PBEsol, in which none bound the hole, and then the likeliest of them with r²SCAN. In r²SCAN, at that k-point, the undistorted cell's highest filled orbital is 61% on Fe, 21% on Ta, 10% on Sn and 8% on Pt, counting only what lies within spheres about the atoms.", "No self-trapped hole was found. From the likeliest starting structure it spread too far to count as localised in both functionals, even when the forces that it exerts on the atoms were artificially increased. So the trapping energy is given as 0. A large polaron, wider than the cell, isn't ruled out.", "A starting distortion around a single atom was calculated for Fe, Ta and Sn, and for no other element. The ions of Fe are kept low-spin, and the method hasn't been tested on them.", "The remaining notes are on the crystal's structure and ground state.", "The crystal lies 9 meV per atom above another structure of this formula, one from our own calculations in space group R3m."]}, "run_times": {"this_property": ["Our DFT code, r²SCAN single point (12 atoms, 75 k-points): 12 s on 4 vCPUs (AMD EPYC).", "Our DFT code, r²SCAN DFPT Γ-point phonons, permittivity and Born charges with their ground state (12 atoms, 5×5×5 k-mesh, further k-points of its own for the field's response): 99 s on 16 vCPUs (AMD EPYC)."]}}